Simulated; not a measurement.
{"formula": "Bi3Ru3O11", "space_group": "Pn-3", "property": "surface energy and work function", "of": {"face": "(1 1 1)", "termination": "O, with 3 O at 0.79 Å beneath it as cut"}, "method": {"name": "r²SCAN on a slab", "program": "dft"}, "notes": ["The cut isn't flat, but goes round some atoms.", "The slab is bare and stoichiometric. A learned potential (PET-OMat) chose its cut and starting positions, from which r²SCAN relaxed it.", "The values leave out spin–orbit coupling.", "The remaining notes are on the crystal's structure and ground state.", "Without a U, r²SCAN can turn an insulating oxide or halide with moments into a metal.", "The magnetic orders were compared without spin–orbit coupling, which is strong on Ru, and can change which is lowest.", "r²SCAN can give a metal moments that are too large, or that the real one lacks, and can choose the wrong order."], "caution": "Some of these results are doubtful; see the notes after them.", "structure": {"origin_choice": 2, "cell": {"a": 9.312}, "sites": [["Bi", "4b", 0, 0, 0], ["Bi", "8e", 0.3837, 0.3837, 0.3837], ["Ru", "12g", 0.113, 0.75, 0.25], ["O", "8e", 0.1475, 0.1475, 0.1475], ["O", "12f", 0.59, 0.25, 0.25], ["O", "24h", 0.0364, 0.1002, 0.7561]], "relaxed_in": "r²SCAN", "starting_structure": "a measured one from the Crystallography Open Database", "slab": {"atoms": 136, "thickness_A": 10.8, "surface_cell": {"a": 13.16, "b": 13.16, "gamma": 60.1}}}, "values": {"surface_energy_J_per_m2": null, "work_function_eV": null}, "ground_state": {"method": "r²SCAN", "program": "dft", "energy_above_hull_meV_per_atom": 0, "magnetic_order": "ferrimagnetic", "kind_of_order_is_decided_in_this_method": false}, "notes_on_the_results": {"notes": ["The slab, or the cell that it's set against, may not have kept the crystal's state of spins and orbitals. So its figures are unreliable, and none is given as a value.", "The cut breaks 9.3 Bi–O (2.38 to 2.63 Å) and 8.0 Ru–O (1.97 to 2.01 Å) bonds per nm², besides 4.0 Bi–O (2.77 to 2.83 Å) contacts, for the two new faces together.", "The remaining notes are on the crystal's structure and ground state.", "The magnetic order is undecided, since the lowest states are too close to rank with confidence.", "In its magnetic order, a distortion shifts atoms by up to 0.03 Å, which is averaged out in the structure that is given."], "on_the_method": {"known_error": "None applies, since it gives no value."}}, "run_times": {"this_property": ["The learned potential PET-OMat, first guess at the structure, which DFT may not use (68 atoms): 16 s on 4 vCPUs (AMD EPYC).", "The learned potential PET-OMat, screening and relaxations of candidate slabs, 6 runs: from 7 s (at most 96 atoms) to 7.7 min (at most 149 atoms, 3 faces) on 16 vCPUs (AMD EPYC), summing to 19 min.", "r²SCAN relaxation in a fixed cell (136 atoms, 16 k-points, spin-polarised, cell with vacuum, 19 steps): 28 min on 32 vCPUs (AMD EPYC).", "r²SCAN relaxation in a fixed cell, 4 runs (136 atoms, spin-polarised, cell with vacuum): from 20 min (9 k-points, 14 steps) to 70 min (12 k-points, 33 steps) on 16 vCPUs (AMD EPYC), summing to 3.0 h.", "r²SCAN single point, 4 runs (136 atoms, spin-polarised, cell with vacuum): from 12 min (36 k-points) to 16 min (30 k-points) on 32 vCPUs (AMD EPYC), summing to 55 min.", "r²SCAN single point, 4 runs (spin-polarised): from 7.2 min (68 atoms, 252 k-points) to 15 min (136 atoms, 25 k-points, cell with vacuum) on 16 vCPUs (AMD EPYC), summing to 40 min.", "Together these used 108 vCPU-hours.", "These runs were for 5 cuts of its faces together."]}}